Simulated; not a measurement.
{"formula": "Sr2BiRuO6", "space_group": "P2_1/c", "property": "Mössbauer parameters", "of": {"nucleus": "99Ru"}, "method": {"name": "r²SCAN", "program": "dft", "known_error": "In our tests its isomer shifts missed 11 measured ones by 0.06 mm/s on average, of a range of 1.9."}, "notes": ["The parameters are for atoms at rest. Velocities are for the γ ray of 89.4 keV. The coupling is eQVzz, for the excited level's tabulated quadrupole moment Q of +231 mb (Stone, IAEA, INDC(NDS)-0833, 2021).", "The hyperfine field rests on the calculated magnetic order, leaves out its orbital and dipolar parts, which can be as large, and isn't given as a value. In our tests on two oxides, with parallel spins, it was 0.9 and 2.9 times the measured one.", "The isomer shift is against Ru metal, from the density at the nucleus by a straight line that is fitted to the measured shifts of 11 sites. Four of those are complex ions, which we calculated in salts of our own choice. We haven't compared this nucleus's calculated couplings with measured ones.", "Spin–orbit coupling is left out, which can move the gradients at and beside Bi. In our tests it moved some heavy elements' by next to nothing, and Bi's in Bi₂Se₃ by over half.", "The gradients are those of the magnetic state, whose order, uneven filling of the orbitals or slight distortion can give a site a gradient or an asymmetry that the structure's symmetry forbids.", "The gradient at Ru depends on how its open d shell is filled, which spin–orbit coupling, left out here, can change. In our tests on four salts of Fe with nearly degenerate d orbitals, the splittings were mostly 1.6 to 3 times too large.", "The remaining notes are on the crystal's structure and ground state.", "With spin–orbit coupling a gap in r²SCAN is usually too narrow, so it needn't be nearer the real one than the gap without.", "The magnetic orders were compared without spin–orbit coupling, which is strong on Ru, and can change which is lowest.", "r²SCAN can choose the wrong magnetic order, or give one to a crystal that really has none."], "caution": "The crystal's structure or ground state is in some doubt; see the notes after the results.", "structure": {"cell": {"a": 5.797, "b": 5.945, "c": 10.06, "beta": 124.72}, "sites": [["Sr", "4e", 0.2617, 0.0471, 0.7498], ["Bi", "2a", 0, 0, 0], ["Ru", "2d", 0.5, 0, 0.5], ["O", "4e", 0.1831, 0.0313, 0.272], ["O", "4e", 0.2699, 0.6868, 0.0436], ["O", "4e", 0.369, 0.2277, 0.051]], "relaxed_in": "r²SCAN", "starting_structure": "a calculated one from the Alexandria database"}, "values": {"sites": {"Ru": {"isomer_shift_mm_per_s": -0.01, "quadrupole_coupling_mm_per_s": 0.06, "Vzz_1e21_V_per_m2": 0.71, "asymmetry": 0.68, "Vzz_axis": "along b", "contact_hyperfine_field_T": null}}}, "ground_state": {"method": "r²SCAN", "program": "dft", "energy_above_hull_meV_per_atom": 23, "magnetic_order": "antiferromagnetic"}, "notes_on_the_results": {"notes": ["At Ru the calculation gives a contact hyperfine field of size 49.7 T.", "By Löwdin's projections, Ru's d orbitals hold 5.96 electrons, and dxy + dx²−y² − (dxz + dyz)/2 − dz² is +0.01, with z along the axis of Vzz. These counts move charge from anions to cations, so they compare only between sites with like neighbours, and to about 0.03 electron. A positive imbalance makes Vzz more positive, but uneven p orbitals, which aren't counted, often outweigh it.", "The remaining notes are on the crystal's structure and ground state.", "Without a U, the gap in r²SCAN of a compound with moments on an open d shell can be several times too narrow."]}, "run_times": {"this_property": ["r²SCAN single point with electric field gradients (20 atoms, 150 k-points, spin-polarised): 41 s on 16 vCPUs (AMD EPYC).", "r²SCAN single point (20 atoms, 150 k-points, spin-polarised): 47 s on 16 vCPUs (AMD EPYC).", "Together these used 23 vCPU-minutes."]}}